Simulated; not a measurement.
{"material": "amorphous Si₀.₇Y₀.₃O₁.₈₅ on GaAs", "family": "amorphous insulators on silicon, germanium and other cubic channels", "design": {"channel": "GaAs", "host": "Si", "guest": "Y", "share": 0.3, "nitrogen": 0}, "what": "one periodic stack of amorphous Si₀.₇Y₀.₃O₁.₈₅ and GaAs(001), with two interfaces", "formula": "Ga48Y14As40O99Si33", "method": "A stack is periodic, with two abrupt interfaces on GaAs(001), and has no native oxide, interlayer, hydrogen or fixed charge. Both of the channel's faces end in Ga. The insulator has just enough extra anions to take the electrons of the faces' cut bonds. The insulator was melted and quenched between the faces by the learned potential PET-MAD, with every mass set to 25 u, under restraints that keep the channel whole, its back bonds free of anions, the anions apart and the film unpolarised. Then r²SCAN relaxed it for up to about eight steps at one k-point, with the channel's inner planes held, and lined up the two sides by the potentials at their atoms. The insulator's edges are medians over 6 cells of the glass alone, which PET-MAD quenched and r²SCAN relaxed. They are from PBE0 with 1/ε∞ of exact exchange, in one snapshot of PET-MAD's zero-point and 300 K vibrations. The channel's edges are HSE06's at r²SCAN's lattice, with the valence edge raised as spin–orbit coupling raises r²SCAN's. The code is our DFT code, but for the channel's lattice and spin–orbit shift and the glass's ε∞, which are VASP's.", "check_against_measurements": {"summary": "This method failed its check, against internal photoemission from one group on 12 channels and photoemission from seven groups on silicon. Between channels, a change in the insulator's conduction edge over the channel's valence edge was 0.68 eV off (root mean square), where 0.5 was allowed and predicting no change gives 0.70. A change of insulator was 0.69 eV off for electrons, against 0.64, and 0.87 for holes, against 0.92. Without silica, both were about twice as far off as predicting no change. Against internal photoemission, the conduction edges of insulators other than silica lay 0.5 eV too low on silicon, on average, and 0.5 eV too high on germanium. Barriers for holes were 0.7 eV too high on average, and Al₂O₃'s and HfO₂'s on silicon 0.9 to 2.3 eV too high. Nine of the alloy channels weren't compared, SiGe among them. The channel's gap, which the barrier for electrons subtracts, is unchecked, as are the density, the permittivity and the bonds.", "properties": {}}, "caveats": ["The potential feels no long-range field, and it sets where the ions near the interface end up, and so the interface's dipole. Melting eight pairs again in r²SCAN moved their mean barriers by up to 0.7 eV, and the standard errors leave that out.", "A stack has a gap if r²SCAN gives it over 0.3 eV at its one k-point. The others are averaged in, and the mean is unsound if they are the majority.", "By our own rule, a cell is partly crystallised if its cations' strongest Bragg peak is over half a perfect crystal's. Glassy ones have 0.15 to 0.4 of it, and some lie between.", "The hybrid's gaps of these glasses can miss those of real films by about 2 eV either way. Silica's is 9.9 eV against a measured 8.9 (Afanas'ev and Stesmans, 2000)."], "this_stack": {"electron_barrier_ev": 2.263, "hole_barrier_ev": 4.315, "r2scan_gap_at_one_k_point_ev": 1.636}, "mean_of_all_stacks": {"electron_barrier_ev": 2.963, "hole_barrier_ev": 3.616, "percent_with_a_gap": 100.0}, "partly_crystallised": false, "strongest_bragg_peak_of_the_cations": 0.189, "mean_atom_of_the_channel_faces": {"bonds_to_insulator_anions": 1.938, "bonds_to_insulator_cations": 0.0, "bonds_along_the_face": 0.0, "share_with_under_four_bonds": 0.188}, "largest_force_left_ev_angstrom": 0.078, "quench_ps": 13.8, "structure_from_learned_potential": {"lattice_angstrom": [[11.336, 0.0, 0.0], [0.0, 11.336, 0.0], [0.0, 0.0, 32.582]], "sites_fractional": [["Ga", 0.0452, 0.0178, 0.434], ["Ga", 0.2427, 0.2448, 0.4397], ["Ga", 0.987, 0.4604, 0.4348], ["Ga", 0.3095, 0.716, 0.4424], ["Ga", 0.5149, 0.0017, 0.4236], ["Ga", 0.7743, 0.2548, 0.4271], ["Ga", 0.4755, 0.419, 0.4526], ["Ga", 0.7748, 0.7084, 0.4435], ["As", 0.1343, 0.3714, 0.3911], ["As", 0.3679, 0.1235, 0.3912], ["As", 0.1529, 0.8642, 0.398], ["As", 0.3956, 0.5961, 0.3913], ["As", 0.6199, 0.3711, 0.3949], ["As", 0.8899, 0.1141, 0.388], ["As", 0.6461, 0.8607, 0.3946], ["As", 0.8873, 0.6116, 0.3917], ["Ga", 0.0037, 0.2516, 0.3474], ["Ga", 0.2476, 0.9956, 0.3479], ["Ga", 0.0099, 0.7553, 0.3511], ["Ga", 0.2522, 0.5039, 0.3481], ["Ga", 0.4992, 0.249, 0.3484], ["Ga", 0.7513, 0.9971, 0.3479], ["Ga", 0.5025, 0.7446, 0.3506], ["Ga", 0.7451, 0.4992, 0.3489], ["As", 0.125, 0.125, 0.3044], ["As", 0.375, 0.375, 0.3044], ["As", 0.125, 0.625, 0.3044], ["As", 0.375, 0.875, 0.3044], ["As", 0.625, 0.125, 0.3044], ["As", 0.875, 0.375, 0.3044], ["As", 0.625, 0.625, 0.3044], ["As", 0.875, 0.875, 0.3044], ["Ga", 0.0, 0.0, 0.261], ["Ga", 0.25, 0.25, 0.261], ["Ga", 0.0, 0.5, 0.261], ["Ga", 0.25, 0.75, 0.261], ["Ga", 0.5, 0.0, 0.261], ["Ga", 0.75, 0.25, 0.261], ["Ga", 0.5, 0.5, 0.261], ["Ga", 0.75, 0.75, 0.261], ["As", 0.125, 0.375, 0.2175], ["As", 0.375, 0.125, 0.2175], ["As", 0.125, 0.875, 0.2175], ["As", 0.375, 0.625, 0.2175], ["As", 0.625, 0.375, 0.2175], ["As", 0.875, 0.125, 0.2175], ["As", 0.625, 0.875, 0.2175], ["As", 0.875, 0.625, 0.2175], ["Ga", 0.0, 0.25, 0.174], ["Ga", 0.25, 0.0, 0.174], ["Ga", 0.0, 0.75, 0.174], ["Ga", 0.25, 0.5, 0.174], ["Ga", 0.5, 0.25, 0.174], ["Ga", 0.75, 0.0, 0.174], ["Ga", 0.5, 0.75, 0.174], ["Ga", 0.75, 0.5, 0.174], ["As", 0.125, 0.125, 0.1305], ["As", 0.375, 0.375, 0.1305], ["As", 0.125, 0.625, 0.1305], ["As", 0.375, 0.875, 0.1305], ["As", 0.625, 0.125, 0.1305], ["As", 0.875, 0.375, 0.1305], ["As", 0.625, 0.625, 0.1305], ["As", 0.875, 0.875, 0.1305], ["Ga", 0.9974, 0.0028, 0.0892], ["Ga", 0.2546, 0.2509, 0.0864], ["Ga", 0.0004, 0.4977, 0.0869], ["Ga", 0.2514, 0.7497, 0.0884], ["Ga", 0.4987, 0.0054, 0.0849], ["Ga", 0.7438, 0.261, 0.0872], ["Ga", 0.498, 0.507, 0.0874], ["Ga", 0.7424, 0.7563, 0.0852], ["As", 0.1341, 0.3807, 0.0426], ["As", 0.3808, 0.1363, 0.0397], ["As", 0.1294, 0.8818, 0.05], ["As", 0.387, 0.6434, 0.0444], ["As", 0.6169, 0.3842, 0.0416], ["As", 0.8733, 0.1357, 0.0476], ["As", 0.6172, 0.8863, 0.0375], ["As", 0.8798, 0.6312, 0.0448], ["Ga", 0.045, 0.2079, 0.0127], ["Ga", 0.2402, 0.0083, 0.0035], ["Ga", 0.9921, 0.7789, 0.0073], ["Ga", 0.2571, 0.5244, 0.0046], ["Ga", 0.5124, 0.2526, 0.9924], ["Ga", 0.7729, 0.0001, 0.0026], ["Ga", 0.4514, 0.805, 0.9939], ["Ga", 0.7226, 0.542, 0.008], ["O", 0.0802, 0.6936, 0.8025], ["O", 0.9955, 0.4723, 0.7877], ["O", 0.6433, 0.2742, 0.7767], ["O", 0.1116, 0.6861, 0.6589], ["O", 0.5423, 0.7664, 0.6864], ["O", 0.1034, 0.8242, 0.5383], ["Si", 0.6679, 0.7993, 0.5626], ["Si", 0.2873, 0.1006, 0.6021], ["Si", 0.7248, 0.2728, 0.7352], ["O", 0.6671, 0.6352, 0.9689], ["O", 0.9085, 0.7599, 0.6709], ["O", 0.4158, 0.2573, 0.7863], ["O", 0.7867, 0.7371, 0.5802], ["Si", 0.5363, 0.6613, 0.4902], ["O", 0.2009, 0.5016, 0.8269], ["O", 0.0279, 0.5396, 0.94], ["O", 0.3995, 0.0359, 0.6294], ["Si", 0.1121, 0.6575, 0.9448], ["O", 0.3636, 0.4112, 0.8794], ["Si", 0.0722, 0.5611, 0.8201], ["O", 0.1393, 0.9732, 0.9063], ["O", 0.586, 0.0557, 0.9108], ["Si", 0.5378, 0.0133, 0.866], ["O", 0.5627, 0.3051, 0.4863], ["O", 0.2139, 0.8438, 0.7586], ["Si", 0.8757, 0.2511, 0.8777], ["O", 0.0843, 0.9096, 0.6907], ["O", 0.218, 0.3194, 0.7504], ["Y", 0.617, 0.0431, 0.5925], ["O", 0.4462, 0.3934, 0.6381], ["Y", 0.4493, 0.3358, 0.5418], ["O", 0.2269, 0.1042, 0.7836], ["O", 0.3382, 0.9675, 0.7051], ["O", 0.3308, 0.9025, 0.9739], ["O", 0.9496, 0.5379, 0.6922], ["O", 0.3063, 0.743, 0.6945], ["Si", 0.419, 0.0644, 0.6796], ["O", 0.6759, 0.3451, 0.6972], ["Si", 0.3966, 0.5093, 0.614], ["O", 0.0442, 0.9409, 0.7952], ["O", 0.5923, 0.7135, 0.533], ["O", 0.5363, 0.078, 0.7577], ["Si", 0.1654, 0.8627, 0.5804], ["O", 0.8132, 0.4551, 0.6082], ["Si", 0.3301, 0.8424, 0.7305], ["O", 0.6581, 0.7045, 0.8912], ["Y", 0.9149, 0.8875, 0.5318], ["O", 0.7176, 0.9255, 0.5448], ["O", 0.5803, 0.1599, 0.5433], ["O", 0.1364, 0.3826, 0.8929], ["O", 0.9961, 0.609, 0.5571], ["Si", 0.8844, 0.1719, 0.5899], ["O", 0.7428, 0.1298, 0.725], ["O", 0.6232, 0.9052, 0.8508], ["O", 0.9473, 0.9916, 0.4788], ["O", 0.7642, 0.7399, 0.821], ["O", 0.0118, 0.5181, 0.4869], ["Si", 0.2376, 0.3955, 0.8587], ["O", 0.5621, 0.037, 0.6808], ["O", 0.3408, 0.2021, 0.5749], ["Si", 0.61, 0.1712, 0.4946], ["Si", 0.8612, 0.4119, 0.796], ["O", 0.806, 0.4976, 0.5284], ["O", 0.4805, 0.7523, 0.9412], ["Si", 0.5382, 0.1846, 0.7911], ["O", 0.893, 0.8983, 0.9927], ["O", 0.1169, 0.1537, 0.461], ["Si", 0.2742, 0.2381, 0.786], ["O", 0.8521, 0.3342, 0.7525], ["O", 0.2064, 0.6813, 0.9102], ["Y", 0.1368, 0.0579, 0.849], ["Si", 0.9167, 0.5837, 0.5155], ["O", 0.7475, 0.2165, 0.8963], ["Si", 0.7491, 0.6557, 0.7825], ["Si", 0.7232, 0.8073, 0.8635], ["Y", 0.2935, 0.8536, 0.9043], ["O", 0.9166, 0.3589, 0.9084], ["O", 0.1185, 0.1003, 0.9824], ["O", 0.3828, 0.192, 0.6934], ["Si", 0.6902, 0.1312, 0.931], ["O", 0.6427, 0.6357, 0.4584], ["O", 0.7972, 0.0489, 0.9479], ["Y", 0.8963, 0.6235, 0.615], ["O", 0.1936, 0.1366, 0.638], ["Si", 0.6348, 0.0346, 0.7251], ["Si", 0.223, 0.6296, 0.6825], ["Y", 0.1057, 0.0317, 0.7377], ["Y", 0.9406, 0.1814, 0.4966], ["O", 0.4428, 0.7589, 0.4733], ["Si", 0.0407, 0.8127, 0.6607], ["O", 0.228, 0.2706, 0.833], ["O", 0.8969, 0.3336, 0.4533], ["O", 0.8366, 0.862, 0.8848], ["O", 0.7472, 0.171, 0.4791], ["O", 0.3125, 0.4774, 0.9559], ["Y", 0.1927, 0.6298, 0.5391], ["O", 0.9412, 0.0799, 0.5571], ["O", 0.2235, 0.9926, 0.5784], ["O", 0.9835, 0.2258, 0.6207], ["O", 0.0224, 0.7688, 0.9508], ["O", 0.5769, 0.851, 0.5978], ["O", 0.4674, 0.3119, 0.9437], ["Y", 0.9545, 0.9436, 0.9264], ["O", 0.2134, 0.658, 0.4797], ["O", 0.4029, 0.9786, 0.8703], ["Si", 0.4156, 0.4336, 0.926], ["O", 0.5571, 0.1283, 0.8355], ["O", 0.5086, 0.5984, 0.6154], ["Y", 0.4393, 0.7691, 0.6326], ["O", 0.6242, 0.6757, 0.7592], ["O", 0.0479, 0.8552, 0.6127], ["O", 0.7665, 0.5175, 0.7966], ["O", 0.6467, 0.1786, 0.9756], ["O", 0.1558, 0.6454, 0.9925], ["O", 0.8469, 0.2815, 0.5566], ["O", 0.334, 0.4903, 0.5705], ["O", 0.9933, 0.5434, 0.8611], ["O", 0.7722, 0.1239, 0.6138], ["Y", 0.0463, 0.3992, 0.7221], ["O", 0.2109, 0.862, 0.8402], ["Y", 0.3192, 0.3662, 0.6912], ["Si", 0.1344, 0.8284, 0.8016], ["O", 0.746, 0.6095, 0.6705], ["O", 0.5197, 0.5303, 0.9188], ["Si", 0.088, 0.2208, 0.6543], ["O", 0.6673, 0.8994, 0.736], ["O", 0.3391, 0.3367, 0.4726], ["O", 0.448, 0.8197, 0.7561], ["O", 0.8593, 0.3212, 0.8333], ["O", 0.5397, 0.0665, 0.4724], ["O", 0.2026, 0.5326, 0.7168], ["Si", 0.5819, 0.655, 0.9292], ["Si", 0.857, 0.6435, 0.699], ["O", 0.0423, 0.1864, 0.7004], ["O", 0.8466, 0.6817, 0.7465], ["O", 0.3031, 0.5644, 0.6478], ["O", 0.6283, 0.3891, 0.5731], ["Si", 0.574, 0.7871, 0.7331], ["O", 0.8672, 0.7089, 0.4946], ["O", 0.1447, 0.3514, 0.6627], ["Y", 0.6448, 0.4594, 0.6447], ["Si", 0.7675, 0.4042, 0.5638], ["Si", 0.0167, 0.4569, 0.9009], ["O", 0.4775, 0.5288, 0.4965], ["O", 0.9669, 0.1426, 0.8736], ["O", 0.266, 0.7649, 0.591]]}, "structure_after_r2scan": {"lattice_angstrom": [[11.336, 0.0, 0.0], [0.0, 11.336, 0.0], [0.0, 0.0, 32.582]], "sites_fractional": [["Ga", 0.0377, 0.0145, 0.4331], ["Ga", 0.2341, 0.2385, 0.4384], ["Ga", 0.9816, 0.4574, 0.4349], ["Ga", 0.2978, 0.7165, 0.44], ["Ga", 0.5072, 0.9926, 0.4233], ["Ga", 0.7687, 0.2521, 0.427], ["Ga", 0.4644, 0.4151, 0.4506], ["Ga", 0.7604, 0.7056, 0.4415], ["As", 0.1298, 0.3701, 0.391], ["As", 0.365, 0.1195, 0.391], ["As", 0.1487, 0.8619, 0.3978], ["As", 0.3905, 0.5934, 0.3907], ["As", 0.6163, 0.369, 0.3951], ["As", 0.8863, 0.1127, 0.3877], ["As", 0.6427, 0.8578, 0.3938], ["As", 0.883, 0.6092, 0.3921], ["Ga", 0.0013, 0.25, 0.3472], ["Ga", 0.2446, 0.9929, 0.3476], ["Ga", 0.0065, 0.7518, 0.3511], ["Ga", 0.249, 0.5006, 0.3474], ["Ga", 0.4978, 0.2467, 0.3484], ["Ga", 0.7494, 0.9956, 0.3475], ["Ga", 0.4991, 0.7409, 0.3501], ["Ga", 0.7433, 0.4968, 0.349], ["As", 0.125, 0.125, 0.3044], ["As", 0.375, 0.375, 0.3044], ["As", 0.125, 0.625, 0.3044], ["As", 0.375, 0.875, 0.3044], ["As", 0.625, 0.125, 0.3044], ["As", 0.875, 0.375, 0.3044], ["As", 0.625, 0.625, 0.3044], ["As", 0.875, 0.875, 0.3044], ["Ga", 0.0, 0.0, 0.261], ["Ga", 0.25, 0.25, 0.261], ["Ga", 0.0, 0.5, 0.261], ["Ga", 0.25, 0.75, 0.261], ["Ga", 0.5, 0.0, 0.261], ["Ga", 0.75, 0.25, 0.261], ["Ga", 0.5, 0.5, 0.261], ["Ga", 0.75, 0.75, 0.261], ["As", 0.125, 0.375, 0.2175], ["As", 0.375, 0.125, 0.2175], ["As", 0.125, 0.875, 0.2175], ["As", 0.375, 0.625, 0.2175], ["As", 0.625, 0.375, 0.2175], ["As", 0.875, 0.125, 0.2175], ["As", 0.625, 0.875, 0.2175], ["As", 0.875, 0.625, 0.2175], ["Ga", 0.0, 0.25, 0.174], ["Ga", 0.25, 0.0, 0.174], ["Ga", 0.0, 0.75, 0.174], ["Ga", 0.25, 0.5, 0.174], ["Ga", 0.5, 0.25, 0.174], ["Ga", 0.75, 0.0, 0.174], ["Ga", 0.5, 0.75, 0.174], ["Ga", 0.75, 0.5, 0.174], ["As", 0.125, 0.125, 0.1305], ["As", 0.375, 0.375, 0.1305], ["As", 0.125, 0.625, 0.1305], ["As", 0.375, 0.875, 0.1305], ["As", 0.625, 0.125, 0.1305], ["As", 0.875, 0.375, 0.1305], ["As", 0.625, 0.625, 0.1305], ["As", 0.875, 0.875, 0.1305], ["Ga", 0.9957, 0.0036, 0.0882], ["Ga", 0.2549, 0.2498, 0.0862], ["Ga", 0.9986, 0.4984, 0.0869], ["Ga", 0.2491, 0.7512, 0.0882], ["Ga", 0.499, 0.0042, 0.085], ["Ga", 0.7441, 0.2597, 0.0866], ["Ga", 0.4971, 0.5067, 0.0868], ["Ga", 0.7409, 0.7554, 0.0853], ["As", 0.1304, 0.3785, 0.0431], ["As", 0.3812, 0.1329, 0.0396], ["As", 0.1246, 0.8792, 0.0482], ["As", 0.3803, 0.6409, 0.0432], ["As", 0.6137, 0.381, 0.0405], ["As", 0.8701, 0.1335, 0.0449], ["As", 0.6127, 0.8807, 0.0368], ["As", 0.8743, 0.6292, 0.0441], ["Ga", 0.044, 0.2076, 0.011], ["Ga", 0.2383, 0.0073, 0.0031], ["Ga", 0.9877, 0.7726, 0.0056], ["Ga", 0.2455, 0.5236, 0.0041], ["Ga", 0.5075, 0.251, 0.991], ["Ga", 0.7693, 0.9915, 0.0019], ["Ga", 0.4427, 0.7997, 0.9932], ["Ga", 0.7175, 0.5391, 0.0067], ["O", 0.0666, 0.6783, 0.8005], ["O", 0.9745, 0.4616, 0.7849], ["O", 0.6203, 0.2617, 0.7742], ["O", 0.0879, 0.6756, 0.6576], ["O", 0.5189, 0.7515, 0.6832], ["O", 0.0807, 0.8095, 0.5376], ["Si", 0.6494, 0.788, 0.5618], ["Si", 0.2649, 0.0882, 0.5983], ["Si", 0.7008, 0.2621, 0.7324], ["O", 0.6575, 0.6285, 0.9671], ["O", 0.8856, 0.7492, 0.6697], ["O", 0.3934, 0.2448, 0.7798], ["O", 0.7638, 0.7226, 0.5808], ["Si", 0.5224, 0.6561, 0.4874], ["O", 0.1832, 0.4849, 0.8241], ["O", 0.0099, 0.5207, 0.9387], ["O", 0.3804, 0.0296, 0.6251], ["Si", 0.0897, 0.6417, 0.9431], ["O", 0.3475, 0.4045, 0.8785], ["Si", 0.0548, 0.5456, 0.8179], ["O", 0.1195, 0.9484, 0.9056], ["O", 0.5596, 0.0558, 0.9091], ["Si", 0.504, 0.0103, 0.8659], ["O", 0.5481, 0.2966, 0.4842], ["O", 0.1953, 0.8358, 0.7569], ["Si", 0.8666, 0.233, 0.8727], ["O", 0.0588, 0.8969, 0.6918], ["O", 0.191, 0.3075, 0.7493], ["Y", 0.5958, 0.0331, 0.5904], ["O", 0.422, 0.3801, 0.6363], ["Y", 0.4269, 0.324, 0.5382], ["O", 0.2044, 0.092, 0.7811], ["O", 0.3225, 0.9442, 0.6979], ["O", 0.3225, 0.8966, 0.9728], ["O", 0.9268, 0.5269, 0.6897], ["O", 0.2838, 0.7231, 0.6938], ["Si", 0.3967, 0.0509, 0.6756], ["O", 0.6483, 0.3336, 0.6948], ["Si", 0.3693, 0.4948, 0.6121], ["O", 0.0305, 0.9228, 0.7983], ["O", 0.5769, 0.705, 0.5307], ["O", 0.516, 0.0641, 0.7549], ["Si", 0.145, 0.8485, 0.5792], ["O", 0.7908, 0.4448, 0.6069], ["Si", 0.3092, 0.828, 0.7275], ["O", 0.6346, 0.6899, 0.8882], ["Y", 0.897, 0.8815, 0.5293], ["O", 0.7021, 0.9136, 0.5445], ["O", 0.5652, 0.153, 0.5419], ["O", 0.121, 0.3691, 0.8908], ["O", 0.9741, 0.5977, 0.5574], ["Si", 0.8634, 0.1618, 0.5886], ["O", 0.7206, 0.1193, 0.7219], ["O", 0.5805, 0.8932, 0.8522], ["O", 0.9381, 0.9859, 0.4774], ["O", 0.7256, 0.7363, 0.817], ["O", 0.0016, 0.5159, 0.4878], ["Si", 0.2232, 0.3831, 0.8572], ["O", 0.5409, 0.0281, 0.6774], ["O", 0.3136, 0.1909, 0.5704], ["Si", 0.5991, 0.1649, 0.4934], ["Si", 0.8402, 0.4012, 0.7933], ["O", 0.7883, 0.4857, 0.5262], ["O", 0.466, 0.7413, 0.9406], ["Si", 0.5145, 0.1721, 0.7878], ["O", 0.8961, 0.8994, 0.9905], ["O", 0.109, 0.1482, 0.4602], ["Si", 0.2519, 0.2257, 0.7835], ["O", 0.8273, 0.3259, 0.7492], ["O", 0.1831, 0.6686, 0.9083], ["Y", 0.1429, 0.0414, 0.851], ["Si", 0.8975, 0.5754, 0.5151], ["O", 0.7404, 0.1877, 0.8897], ["Si", 0.7238, 0.6446, 0.7803], ["Si", 0.6885, 0.7986, 0.861], ["Y", 0.2776, 0.8352, 0.9052], ["O", 0.9006, 0.3411, 0.9043], ["O", 0.1261, 0.1071, 0.981], ["O", 0.3552, 0.1753, 0.691], ["Si", 0.675, 0.12, 0.9276], ["O", 0.6292, 0.6295, 0.4558], ["O", 0.7719, 0.0273, 0.9455], ["Y", 0.877, 0.6109, 0.6146], ["O", 0.1688, 0.1179, 0.6341], ["Si", 0.6133, 0.0229, 0.7217], ["Si", 0.1977, 0.614, 0.6805], ["Y", 0.0707, 0.0163, 0.7402], ["Y", 0.9313, 0.175, 0.4958], ["O", 0.4326, 0.7576, 0.4704], ["Si", 0.0181, 0.8027, 0.6601], ["O", 0.2191, 0.2573, 0.8318], ["O", 0.892, 0.3301, 0.4531], ["O", 0.8038, 0.8551, 0.8802], ["O", 0.7371, 0.1677, 0.4783], ["O", 0.2929, 0.4804, 0.9537], ["Y", 0.1684, 0.6149, 0.5347], ["O", 0.9226, 0.0711, 0.5558], ["O", 0.207, 0.9765, 0.5748], ["O", 0.9609, 0.2145, 0.6203], ["O", 0.9944, 0.7486, 0.9477], ["O", 0.5542, 0.8404, 0.5955], ["O", 0.4384, 0.3035, 0.9448], ["Y", 0.931, 0.9218, 0.922], ["O", 0.2026, 0.654, 0.4769], ["O", 0.365, 0.9878, 0.8712], ["Si", 0.3958, 0.4268, 0.9258], ["O", 0.5263, 0.1179, 0.8326], ["O", 0.4795, 0.5862, 0.6139], ["Y", 0.4156, 0.7592, 0.6298], ["O", 0.6021, 0.6602, 0.7545], ["O", 0.0309, 0.8488, 0.6126], ["O", 0.7459, 0.5077, 0.7954], ["O", 0.6421, 0.1901, 0.969], ["O", 0.1361, 0.6381, 0.9907], ["O", 0.8281, 0.2723, 0.5557], ["O", 0.3101, 0.4756, 0.568], ["O", 0.9772, 0.5282, 0.8591], ["O", 0.7504, 0.1134, 0.6119], ["Y", 0.0235, 0.3851, 0.7192], ["O", 0.2074, 0.8405, 0.8386], ["Y", 0.299, 0.3521, 0.6909], ["Si", 0.123, 0.8125, 0.8015], ["O", 0.7225, 0.5973, 0.6697], ["O", 0.5057, 0.5174, 0.9194], ["Si", 0.0674, 0.2025, 0.653], ["O", 0.6459, 0.8869, 0.7316], ["O", 0.327, 0.3321, 0.4718], ["O", 0.4279, 0.8079, 0.7532], ["O", 0.8432, 0.3061, 0.8291], ["O", 0.5331, 0.0564, 0.4719], ["O", 0.1758, 0.5171, 0.7147], ["Si", 0.5667, 0.6433, 0.9286], ["Si", 0.8339, 0.6321, 0.6977], ["O", 0.0208, 0.1688, 0.699], ["O", 0.8247, 0.6704, 0.7453], ["O", 0.2729, 0.545, 0.6456], ["O", 0.6077, 0.3812, 0.5707], ["Si", 0.5523, 0.7741, 0.7296], ["O", 0.8495, 0.7005, 0.4943], ["O", 0.1265, 0.3319, 0.6616], ["Y", 0.6202, 0.4502, 0.6421], ["Si", 0.7475, 0.3943, 0.5622], ["Si", 0.9999, 0.4406, 0.8988], ["O", 0.4621, 0.5251, 0.4938], ["O", 0.9651, 0.1321, 0.8674], ["O", 0.2439, 0.7496, 0.5901]]}, "definitions": "The barrier for holes is the channel's valence edge less the insulator's, and that for electrons is the insulator's conduction edge less the channel's. By our own rule, the glass's valence edge passes over one filled level for every 20 anions, which in oxides usually puts it 0.2 to 0.7 eV under the highest, and with nitrogen can put it further. Its conduction edge passes over up to as many empty levels that are spread over fewer than ten atoms.", "run_times": ["r²SCAN and HSE06 on the channel's crystal in our DFT code (8 atoms): 46 s on 16 vCPUs (Intel Xeon).", "melt, quench and vibrations of the glass with PET-MAD, 6 runs (114 atoms): 1,018 to 1,078 s each on 4 vCPUs (Intel Xeon).", "r²SCAN relaxation of the glass in our DFT code, 6 runs (114 atoms): 362 to 572 s each on 16 vCPUs (AMD EPYC, Intel Xeon).", "levels of the glass in our DFT code, once with HSE06 and twice with dielectric-dependent PBE0, 6 runs (114 atoms): 192 to 746 s each on 16 vCPUs (AMD EPYC, Intel Xeon).", "melt and quench of the insulator on the channel with PET-MAD, 10 runs (234 atoms): 440 to 1,219 s each on 16 vCPUs (AMD EPYC, Intel Xeon).", "r²SCAN relaxation of the stack in our DFT code, 10 runs (234 atoms): 242 to 496 s each on 16 vCPUs (AMD EPYC, Intel Xeon)."]}